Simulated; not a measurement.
{"formula": "CuPtAsSe2", "space_group": "Cmc2_1", "property": "orbital make-up of the electronic states", "method": {"name": "r²SCAN, with Löwdin's projections of the states", "program": "our DFT code", "known_error": "In our tests on 61 crystals, our DFT code and VASP agreed within 0.05 eV on a centre and 1 point on a share nine times in ten, but another choice of orbitals often changes a share by 10 to 60% of itself, and typically moves a centre by 0.1 eV, or by 0.3 for an early metal's d and 0.7 for a metal's p."}, "notes": ["Our DFT code projects the states on free atoms' orbitals, made orthogonal by Löwdin's method, and our own script averages over energy, so counts and shares are approximate.", "A shell's centre is the mean energy of the middle 80% of its filled states, over all its element's atoms, and its marks are the means around their 10% and 90% points. Its count includes its share of the bonds, so a formally empty shell has one too.", "Energies are from the Fermi level, and states are counted down to −12 eV, or −17 for As 4s, As 4p and Se 4p. A shell may have gaps between its marks, so its centre is a mean and needn't be a level. Weight in a distant band can pull a mark far out, and the centre too.", "Densities of states are of both spins, and are converged to about 5%, except beside narrow peaks and in dips. Those at the Fermi level are averaged over about 0.1 eV, so beside a steep edge they take in its tail.", "The rest of the states lies in shells that aren't named, such as most elements' outer s, or in no orbital, as between the atoms. Most metals' empty p shells aren't projected on, so their neighbours' counts and shares take in part of that weight.", "These states are calculated without spin–orbit coupling, which would split Pt 5d and Se 4p.", "The remaining notes are on the crystal's structure and ground state.", "r²SCAN puts Cu's and Ag's filled d levels too high, so such a compound's gap is typically 0.6 to 1.1 eV too narrow, and can close."], "structure": {"cell": {"a": 3.889, "b": 16.488, "c": 6.072}, "sites": [["Cu", "4a", 0, 0.0508, 0], ["Pt", "4a", 0, 0.3192, 0.0122], ["As", "4a", 0, 0.2648, 0.3952], ["Se", "4a", 0, 0.0849, 0.623], ["Se", "4a", 0, 0.3831, 0.6349]], "relaxed_in": "r²SCAN", "starting_structure": "a calculated one, made by putting other elements into a structure from the Materials Project or the Crystallography Open Database and relaxing it with the learned potential PET-OMat"}, "values": {"filled_shells": {"Cu 3d": {"electrons_per_atom": 9.7, "centre_eV": -2.54, "lower_mark_eV": -4.0, "upper_mark_eV": -1.2}, "Pt 5d": {"electrons_per_atom": 8.6, "centre_eV": -4.55, "lower_mark_eV": -6.4, "upper_mark_eV": -2.8}, "As 4s": {"electrons_per_atom": 1.7, "centre_eV": -11.85, "lower_mark_eV": -14.9, "upper_mark_eV": -6.2}, "As 4p": {"electrons_per_atom": 3.2, "centre_eV": -4.68, "lower_mark_eV": -8.1, "upper_mark_eV": -1.6}, "Se 4p": {"electrons_per_atom": 4.5, "centre_eV": -4.03, "lower_mark_eV": -6.6, "upper_mark_eV": -1.0}}, "states_at_the_fermi_level_per_eV_per_atom": 0.098, "mean_states_per_eV_per_atom_in_ranges_from_the_fermi_level": {"−1.5 to 0 eV": 0.48, "−0.3 to 0 eV": 0.091, "0 to 0.3 eV": 0.27, "0 to 1.5 eV": 0.28}, "shares_at_the_fermi_level_percent": {"Se 4p": 40, "Pt 5d": 23, "Cu 3d": 13, "As 4p": 9, "As 4s": 7, "the rest": 8}, "states_at_the_fermi_level_per_eV_per_atom_of_its_element": {"Cu 3d": 0.062, "Pt 5d": 0.11, "As 4s": 0.032, "As 4p": 0.045, "Se 4p": 0.098}}, "ground_state": {"method": "r²SCAN", "program": "our DFT code", "energy_above_hull_meV_per_atom": 0, "magnetic_order": "none"}, "notes_on_the_results": {"notes": ["Within 1.5 eV of the Fermi level the density of states, per eV and atom and averaged over about 0.1 eV, is highest (0.79) at −0.75 eV. Within 1.5 eV of the Fermi level it is lowest (0.072) at −0.10 eV."]}, "run_times": {"this_property": ["Our DFT code, r²SCAN single point with density of states (10 atoms, 486 k-points, 3,179-point k-mesh for the density of states): 94 s on 16 vCPUs (AMD EPYC)."]}}